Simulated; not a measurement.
{"formula": "C22H40N6NiO2", "space_group": "P-1", "property": "refractive index and optical absorption", "method": {"name": "r²SCAN+rVV10 by independent particles, moved to HSE06's gap, without excitons, local fields, phonons or spin–orbit coupling", "program": "dft", "known_error": "We have no test on magnets, and in our tests on 54 other crystals with direct gaps over 1.2 eV, it missed the refractive index measured below the gap by 3% on average."}, "notes": ["In a magnet one shift for all transitions is crude, and those within an ion's own shell, which colour many such crystals, are missing.", "The onsets share the error of HSE06's gap. In our tests on 44 magnetic insulators of 3d metals, HSE06 missed the measured gap, mostly an edge of absorption, by 0.7 eV on average, and was usually too wide.", "Coordinates of k are in the reciprocal axes of the conventional cell.", "The remaining notes are on the crystal's structure and ground state.", "Without a U, the gap in r²SCAN+rVV10 of a compound with moments on an open d shell can be several times too narrow.", "r²SCAN+rVV10 can choose the wrong magnetic order, or give one to a crystal that really has none."], "caution": "Some of these results are doubtful; see the notes after them.", "structure": {"cell": {"a": 8.218, "b": 8.478, "c": 8.984, "alpha": 68.54, "beta": 71.72, "gamma": 77.06}, "sites": [["N", "2i", 0.0634, 0.0292, 0.7507], ["N", "2i", 0.1902, 0.7872, 0.0109], ["N", "2i", 0.1956, 0.1381, 0.9702], ["H", "2i", 0.0332, 0.0239, 0.2553], ["H", "2i", 0.0649, 0.4151, 0.848], ["H", "2i", 0.0358, 0.4211, 0.2974], ["H", "2i", 0.0954, 0.2187, 0.514], ["H", "2i", 0.1169, 0.4461, 0.0853], ["H", "2i", 0.1159, 0.6912, 0.8627], ["H", "2i", 0.1518, 0.2653, 0.6665], ["H", "2i", 0.1369, 0.5831, 0.4215], ["H", "2i", 0.159, 0.8336, 0.5489], ["H", "2i", 0.2195, 0.7767, 0.3003], ["H", "2i", 0.2725, 1.0132, 0.4462], ["H", "2i", 0.2929, 0.8412, 1.0038], ["H", "2i", 0.3067, 0.566, 0.161], ["H", "2i", 0.3292, 0.9871, 0.7129], ["H", "2i", 0.3266, 0.5367, 0.6578], ["H", "2i", 0.3878, 0.5099, 0.9195], ["H", "2i", 0.4603, 0.7556, 0.3949], ["H", "2i", 0.4509, 0.4808, 0.3663], ["H", "2i", 0.4581, 0.1661, 0.4901], ["H", "2i", 0.499, 0.6907, 0.8212], ["Ni", "1a", 0, 0, 0], ["C", "2i", 0.0571, 0.2086, 0.6455], ["C", "2i", 0.0588, 0.5158, 0.174], ["C", "2i", 0.1243, 0.6966, 0.3146], ["C", "2i", 0.1771, 0.6364, 0.1628], ["C", "2i", 0.2253, 0.7505, 0.8546], ["C", "2i", 0.2284, 0.921, 0.7133], ["C", "2i", 0.2671, 0.8914, 0.5471], ["C", "2i", 0.3378, 0.168, 0.9466], ["C", "2i", 0.3927, 0.6323, 0.8204], ["C", "2i", 0.4283, 0.6035, 0.6546], ["C", "2i", 0.4347, 0.7732, 0.5152], ["O", "2i", 0.4804, 0.2037, 0.9211]], "relaxed_in": "r²SCAN+rVV10", "starting_structure": "a measured one from the Crystallography Open Database"}, "values": {"refractive_index_at_long_wavelengths": 1.63, "electronic_permittivity": 2.65, "refractive_index_at_589_nm": 1.64, "refractive_index_at_589_nm_by_polarisation": {"at 34° from b": 1.61, "at 48° from c": 1.62, "at 13° from a": 1.7}, "birefringence_at_long_wavelengths": 0.087, "birefringence_at_589_nm": 0.091, "abbe_number": 63, "onset_of_direct_absorption_at_1_per_μm_eV": 5.86, "onset_above_band_gap_eV": 0.98, "onset_of_direct_absorption_at_10_per_μm_eV": 7.03, "direct_absorption_at_589_nm_per_μm": 0, "efficiency_of_an_ideal_solar_cell_0.5_μm_thick_by_direct_absorption_percent": 0.0}, "ground_state": {"method": "r²SCAN+rVV10", "program": "dft", "energy_above_hull_meV_per_atom": 91, "magnetic_order": "ferromagnetic", "kind_of_order_is_decided_in_this_method": false}, "notes_on_the_results": {"notes": ["Every transition is moved up by 1.51 eV, which makes the least direct gap 4.88 eV, as in HSE06. That is also its band gap.", "The transition across r²SCAN+rVV10's least direct gap, at a point near k = (0.34, 0.15, 0.18), is forbidden or nearly so: its Kane energy 2|p|²/m is under 0.01 eV. The first transition at that point whose mean Kane energy is 1 eV or more lies 2.52 eV higher.", "Direct absorption that is under 1 per μm, but can still matter in a thick piece, begins at the least direct gap of 4.88 eV.", "Some polarisation reaches 1 per μm at 5.17 eV, but from 5.45 to 5.84 eV none does, and only at 6.12 eV do they all. The first polarisation lies at 18° from a and the last at 16° from b, 82° apart. In between, the strongest absorption falls back to 0.60 per μm, at 5.76 eV.", "Up to 12 eV, the mean ε₂, smoothed by 0.1 eV, has peaks of 0.26 at 6.1 eV, 0.78 at 7.3 eV and 2.5 at 9.8 eV.", "A weaker band lies below the main absorption, and the onset at 1 per μm may be either's.", "The remaining notes are on the crystal's structure and ground state.", "Its volume ends 5% smaller than in the measured structure from which it began. The calculation leaves out thermal and zero-point expansion.", "The magnetic order is undecided, since the lowest states are too close to rank with confidence. The spins lie 8.2 Å or more apart and hardly couple, so they would be paramagnetic at all but the lowest temperatures."]}, "run_times": {"this_property": ["HSE06 single point with band energies (71 atoms, 12 k-points, bands at 8 k-points, spin-polarised): 80 s on 16 vCPUs (Intel Xeon).", "r²SCAN+rVV10 single point with independent-particle optics (71 atoms, 80 k-points, 249 bands, k·p interpolation between the k-points, spin-polarised): 3.6 min on 16 vCPUs (Intel Xeon).", "r²SCAN+rVV10 single point with independent-particle optics (71 atoms, 80 k-points, 1 k-point for the optics, 98 empty bands, spin-polarised): 90 s on 16 vCPUs (AMD EPYC).", "Together these used 1.7 vCPU-hours."]}}